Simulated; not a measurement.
{"formula": "Ta8Pt", "space_group": "I4/mmm", "property": "relaxed structure and formation energy", "method": {"name": "r²SCAN", "program": "dft", "known_error": "On alloys and other crystals with few anions or none in our tests, it missed measured formation enthalpies by 0.05 eV per atom and volumes by 1.5% on average. Its competing phases and elements may have used any of our builds. Put on one zero, their energies agreed within 0.13 meV per atom in nine of ten, but about one magnetic run in fifty ended in another state."}, "notes": ["A learned potential took the relaxation's first steps, and DFT finished it. No distortion of lower symmetry was looked for, except any that an order of spins or orbitals brings, so the crystal may be unstable against one.", "The values with spin–orbit coupling rest on a further run, with no atom moved. All the others leave it out.", "The hull is built from a list of measured and predicted phases of these elements, in the same method. Most of those were relaxed by a learned potential and then loosely by DFT, which in a few left the potential's cell as it was.", "In our tests the cohesive energies of 22 transition metals missed by 0.4 eV per atom on average, and a compound carries its elements' errors in proportion.", "The states at the Fermi level are averaged over about 0.1 eV.", "A label such as Ta1 counts that element's sites, in the structure's order.", "The formation energy is relative to bcc Ta and fcc Pt.", "Our list of phases has no other structure of this formula, so none was compared."], "structure": {"cell": {"a": 9.677, "c": 3.383}, "sites": [["Ta", "8h", 0.3333, 0.3333, 0], ["Ta", "8i", 0.3319, 0, 0], ["Pt", "2a", 0, 0, 0]], "relaxed_in": "r²SCAN", "before_relaxation": {"source": "a calculated one from the Alexandria database", "space_group": "I4/mmm", "cell": {"a": 9.722, "c": 3.399}, "sites": [["Ta", "8h", 0.3334, 0.3334, 0], ["Ta", "8i", 0.332, 0, 0], ["Pt", "2a", 0, 0, 0]]}}, "values": {"formation_energy_eV_per_atom": -0.216, "energy_above_hull_meV_per_atom": 14, "cohesive_energy_eV_per_atom": 7.92, "band_gap_eV": 0.0, "states_at_fermi_level_per_eV_per_atom": 0.65, "unenhanced_sommerfeld_coefficient_mJ_per_K2_per_mol_of_atoms": 1.54, "density_g_per_cm3": 17.22, "volume_Å3_per_atom": 17.6, "magnetic_order": "none", "formation_energy_with_spin_orbit_eV_per_atom": -0.218, "band_gap_with_spin_orbit_eV": 0.0, "states_at_fermi_level_with_spin_orbit_per_eV_per_atom": 0.68, "dimensions_of_bonding": 3, "is_polar": false, "nearest_neighbours_Å": {"Ta–Ta": 2.83, "Ta–Pt": 2.84}, "neighbours": {"Ta1": "12 Ta (6 at 2.83 to 2.84 and 6 at 3.23 to 3.38 Å) and 2 Pt at 2.84 Å", "Ta2": "13 Ta (8 at 2.83 to 2.86 and 5 at 3.23 to 3.38 Å) and 1 Pt at 3.21 Å", "Pt": "12 Ta (8 at 2.84 and 4 at 3.21 Å)"}, "shortest_distances_of_other_pairs_Å": {"Pt–Pt": 3.38}, "lowest_mixture_of_other_formulas": [{"formula": "Ta13Pt3", "space_group": "Pmmm", "share_of_atoms": 0.593, "formation_energy_eV_per_atom": -0.381, "structure_is_from": "our own calculations"}, {"formula": "Ta", "space_group": "P-42_1m", "share_of_atoms": 0.407, "formation_energy_eV_per_atom": -0.01, "lies_below_the_elements_reference": true, "structure_is_from": "the Materials Project"}], "energy_above_that_mixture_meV_per_atom": 14}, "notes_on_the_results": {"notes": ["The relaxed crystal is itself among the listed phases, one from Alexandria.", "No lower state came from starting with parallel spins."]}, "run_times": {"relaxation_and_ground_state": ["The learned potential PET-MAD, first guess at the structure, which DFT may not use (9 atoms): 9 s on 4 vCPUs (AMD EPYC).", "r²SCAN single point, 5 runs (9 atoms): from 6 s (192 k-points, light settings) to 17 s (648 k-points) on 4 vCPUs (AMD EPYC), summing to 52 s.", "r²SCAN relaxation (9 atoms, 375 k-points, 5 steps): 11 s on 16 vCPUs (AMD EPYC).", "r²SCAN single point with band energies (9 atoms, 375 k-points, bands at 134 k-points): 8 s on 16 vCPUs (AMD EPYC).", "r²SCAN single point with density of states (9 atoms, 135 k-points, 1,080-point k-mesh for the density of states): 16 s on 4 vCPUs (AMD EPYC).", "r²SCAN+SOC single point with density of states (9 atoms, 135 k-points, 1,080-point k-mesh for the density of states): 13 s on 16 vCPUs (AMD EPYC).", "Together these used 14 vCPU-minutes."]}}